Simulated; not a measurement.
{"formula": "Ca4MgIn", "space_group": "C2/m", "property": "plasma frequency and Fermi velocity", "method": {"name": "r²SCAN", "program": "The DFT code and BoltzTraP2 26.3.1", "known_error": "In our tests on 28 metals, its plasma frequencies missed the measured ones by 13% in the median and were mostly too high, most of all in the magnets Fe and FeSn, at 1.7 and 2.6 times the measured."}, "notes": ["BoltzTraP2 interpolated the bands from 2181 irreducible k-points. The sums over the Fermi surface are at 300 K, without spin–orbit coupling. The plasma frequency is Drude's, unscreened. All electrons are taken to have one mean free path λ, which isn't calculated. Correlations that make electrons heavier are left out."], "structure": {"cell": {"a": 14.118, "b": 3.874, "c": 7.77, "beta": 106.13}, "sites": [["Ca", "4i", 0.3548, 0, 0.184], ["Ca", "4i", 0.359, 0, 0.6721], ["Mg", "2a", 0, 0, 0], ["In", "2c", 0, 0, 0.5]], "relaxed_in": "r²SCAN", "starting_structure": "a calculated one from the Alexandria database"}, "values": {"plasma_frequency_eV": 3.88, "rms_fermi_velocity_1e5_m_per_s": 5.39, "resistivity_times_mean_free_path_1e-16_ohm_m2": 19.4, "lowest_plasma_frequency_eV": 2.78, "highest_plasma_frequency_eV": 4.48, "resistivity_times_mean_free_path_along_best_axis_1e-16_ohm_m2": 15.0, "resistivity_times_mean_free_path_along_worst_axis_1e-16_ohm_m2": 32.4}, "ground_state": {"method": "r²SCAN", "program": "dft", "energy_above_hull_meV_per_atom": 52, "magnetic_order": "none"}, "notes_on_the_results": {"notes": ["The plasma frequency is 4.48 eV normal to the bc plane, 4.16 along b and 2.78 along c, with a root mean square of 3.88. On their own k-mesh, these sums have 0.67 states per eV and atom at the Fermi level.", "The resistivity times λ is 15.0 × 10⁻¹⁶ Ω m² normal to the bc plane, 17.5 along b and 32.4 along c, with a harmonic mean of 19.4."]}, "run_times": {"this_property": ["r²SCAN single point with band energies, 7 runs (6 atoms, 225 k-points): from 8 s (bands at 121 k-points) to 26 s (bands at 2,181 k-points) on 16 vCPUs (AMD EPYC), summing to 88 s.", "BoltzTraP2, band interpolation and Boltzmann transport, 4 runs (6 atoms, 5 bands): from 4 s (121 irreducible k-points) to 26 s (2,181 irreducible k-points) on 4 vCPUs (AMD EPYC), summing to 47 s.", "Together these used 27 vCPU-minutes."]}}